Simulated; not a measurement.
{"formula": "NiPdSi", "space_group": "P-62m", "property": "Bader charges", "method": {"name": "r²SCAN, with Bader's analysis of the density", "program": "our DFT code", "known_error": "In our tests on over 100 crystals, our DFT code's and VASP's mean charges of an element differed by 0.01 e in the median, and by about 0.3 e at most, in perchlorates, where our DFT code's match a calculation with all the electrons."}, "notes": ["A Bader charge is not an oxidation state: in a salt it's usually smaller, and in an alloy it also counts how the atoms share the space.", "Our own script averages the atoms' charges, and gives any maximum of the density on a bond between two like atoms of a non-metal or metalloid to those atoms.", "Electrons between the atoms, as in an electride, count as an atom's unless the density has a maximum there.", "The remaining notes are on the crystal's structure and ground state.", "A real form can lie above another if it is made at high pressure or temperature. DFT can also misrank two forms, as r²SCAN puts rutile above anatase, and hcp Co above bcc."], "caution": "The crystal's structure or ground state is in some doubt; see the notes after the results.", "values": {"mean_charges_e": {"Ni": -0.22, "Pd": -0.37, "Si": 0.59}, "mean_basin_volumes_Å3": {"Ni": 11.2, "Pd": 15.4, "Si": 10.7}}, "structure": {"cell": {"a": 6.086, "c": 3.489}, "sites": [["Ni", "3f", 0.2529, 0, 0], ["Pd", "3g", 0.5996, 0, 0.5], ["Si", "1b", 0, 0, 0.5], ["Si", "2c", "1/3", "2/3", 0]], "relaxed_in": "r²SCAN", "starting_structure": "a calculated one from the Materials Project"}, "ground_state": {"method": "r²SCAN", "program": "our DFT code", "energy_above_hull_meV_per_atom": 41, "magnetic_order": "none"}, "notes_on_the_results": {"notes": ["The remaining notes are on the crystal's structure and ground state.", "The crystal lies 41 meV per atom above another structure of this formula, one built by analogy with a form of NiPdGe, in space group P4/nmm."]}, "run_times": {"this_property": ["Our DFT code, r²SCAN single point with Bader charges (9 atoms, 896 k-points): 24 s on 4 vCPUs (AMD EPYC)."]}}